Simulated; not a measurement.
{"formula": "Cs2PtCl4", "space_group": "P4/mmm", "property": "orbital make-up of the electronic states", "method": {"name": "r²SCAN+rVV10, with Löwdin's projections of the states", "program": "our DFT code", "known_error": "In our tests on 61 crystals, our DFT code and VASP agreed within 0.05 eV on a centre and 1 point on a share nine times in ten, but another choice of orbitals often changes a share by 10 to 60% of itself, and typically moves a centre by 0.1 eV, or by 0.3 for an early metal's d and 0.7 for a metal's p."}, "notes": ["Our DFT code projects the states on free atoms' orbitals, made orthogonal by Löwdin's method, and our own script averages over energy, so counts and shares are approximate.", "A shell's centre is the mean energy of the middle 80% of its filled states, over all its element's atoms, and its marks are the means around their 10% and 90% points. Its count includes its share of the bonds, so a formally empty shell has one too.", "Energies are from the valence-band top, and states are counted down to −12 eV, or −17 for Cs 5p and Cl 3p. A shell may have gaps between its marks, so its centre is a mean and needn't be a level. Weight in a distant band can pull a mark far out, and the centre too.", "The shares of the highest filled and the lowest empty state are means over any states that are degenerate with them. Those within 0.3 eV can differ, since a flatter band nearby can outweigh that state.", "The rest of the states lies in shells that aren't named, such as most elements' outer s, or in no orbital, as between the atoms. Most metals' empty p shells aren't projected on, so their neighbours' counts and shares take in part of that weight.", "The empty d shell of Cs isn't projected on, so the other atoms' shares take in part of that weight.", "These states are calculated without spin–orbit coupling, which would split Cs 5p and Pt 5d.", "The remaining notes are on the crystal's structure and ground state.", "In our tests on compounds of Rh, Ir, Pd, Pt or Au with oxygen or a halogen, the gap in r²SCAN+rVV10 was typically 30 to 50% narrower than HSE06's, which may itself be too wide.", "With spin–orbit coupling a gap in r²SCAN+rVV10 is usually too narrow, so it needn't be nearer the real one than the gap without."], "structure": {"cell": {"a": 7.274, "c": 4.703}, "sites": [["Cs", "2e", 0, 0.5, 0.5], ["Pt", "1a", 0, 0, 0], ["Cl", "4j", 0.2251, 0.2251, 0]], "relaxed_in": "r²SCAN+rVV10", "starting_structure": "a calculated one from the Materials Project"}, "values": {"filled_shells": {"Cs 5p": {"electrons_per_atom": 6.0, "centre_eV": -7.0, "lower_mark_eV": -7.1, "upper_mark_eV": -6.5}, "Pt 5d": {"electrons_per_atom": 8.6, "centre_eV": -1.43, "lower_mark_eV": -4.6, "upper_mark_eV": -0.1}, "Cl 3p": {"electrons_per_atom": 5.5, "centre_eV": -2.59, "lower_mark_eV": -4.7, "upper_mark_eV": -0.8}}, "shares_within_0.3_eV_of_the_valence_band_top_percent": {"Pt 5d": 62, "Cl 3p": 36, "the rest": 2}, "shares_within_0.3_eV_of_the_conduction_band_bottom_percent": {"Pt 5d": 47, "Cl 3p": 43, "the rest": 10}, "shares_of_the_highest_filled_state_percent": {"Pt 5d": 62, "Cl 3p": 37, "the rest": 1}, "shares_of_the_lowest_empty_state_percent": {"Pt 5d": 46, "Cl 3p": 42, "the rest": 12}}, "ground_state": {"method": "r²SCAN+rVV10", "program": "our DFT code", "energy_above_hull_meV_per_atom": 45, "magnetic_order": "none"}, "notes_on_the_results": {"notes": ["The highest energy at which Cs 5p holds most of the states is −6.75 eV, and the next band begins 1.55 eV above that.", "The remaining notes are on the crystal's structure and ground state.", "The crystal's relaxation began in space group Cmcm with 14 atoms in the primitive cell, and ended within 0.03 Å of the higher symmetry of space group P4/mmm."]}, "run_times": {"this_property": ["Our DFT code, r²SCAN+rVV10 single point with density of states (7 atoms, 96 k-points, 768-point k-mesh for the density of states): 13 s on 16 vCPUs (AMD EPYC)."]}}